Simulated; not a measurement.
{"formula": "ZnCr2(SeO3)4", "space_group": "Pc", "property": "electric field gradients and quadrupole couplings", "method": {"name": "r²SCAN+U (U = 1 eV on Cr)", "program": "dft", "known_error": "In our tests on 74 crystals, none a known magnet or with a U, 83 quadrupole couplings lay typically 10% from the measured ones, but small ones can be far off, and in four salts with nearly degenerate d orbitals Fe's Mössbauer splittings were mostly 1.6 to 3 times too large."}, "notes": ["The gradients are for atoms at rest. Vzz is the tensor's principal value of largest size. A coupling is the size of eQVzz/h, for the isotope's tabulated quadrupole moment Q (Stone, IAEA, INDC(NDS)-0833, 2021). A site's number counts its element's sites in the structure's order.", "The gradients are those of the magnetic state, whose order, uneven filling of the orbitals or slight distortion can give a site a gradient or an asymmetry that the structure's symmetry forbids. Where it makes a site's atoms differ, the largest is given. An NQR line leaves out the hyperfine field of that order, which would split it.", "The remaining notes are on the crystal's structure and ground state.", "In our tests on oxides, the gap in r²SCAN with a U missed measured ones by 0.5 eV on average, and was about as often too wide as too narrow.", "r²SCAN+U can choose the wrong magnetic order, or give one to a crystal that really has none."], "caution": "Some of these results are doubtful; see the notes after them.", "structure": {"cell": {"a": 8.104, "b": 7.965, "c": 7.993, "beta": 91.87}, "sites": [["Zn", "2a", -0.005, 0.1027, 0.007], ["Cr", "2a", 0.1569, 0.2539, 0.4155], ["Cr", "2a", 0.6534, 0.2411, 0.9106], ["Se", "2a", 0.3415, 0.0744, 0.1124], ["Se", "2a", 0.4764, 0.4391, 0.5823], ["Se", "2a", 0.7396, 0.1814, 0.3337], ["Se", "2a", 0.9771, 0.4097, 0.7187], ["O", "2a", 0.0604, 0.4772, 0.3791], ["O", "2a", 0.1436, 0.2996, 0.6562], ["O", "2a", 0.171, 0.1926, 0.1733], ["O", "2a", 0.2208, 0.0157, 0.4549], ["O", "2a", 0.3855, 0.3295, 0.4176], ["O", "2a", 0.4339, 0.2252, 0.0039], ["O", "2a", 0.5787, 0.2761, 0.6779], ["O", "2a", 0.6355, 0.0051, 0.3633], ["O", "2a", 0.6408, 0.4763, 0.9781], ["O", "2a", 0.788, 0.1701, 0.1234], ["O", "2a", 0.8887, 0.251, 0.8357], ["O", "2a", 0.9326, 0.1315, 0.4202]], "relaxed_in": "r²SCAN+U (U = 1 eV on Cr)", "starting_structure": "a guess, made by putting other elements into another crystal's structure, and relaxing or resizing it with learned potentials"}, "values": {"sites": {"Zn": {"Vzz_1e21_V_per_m2": 4.09, "asymmetry": 0.47, "Vzz_axis": "at 48° to its shortest bond (to O)", "isotope": "67Zn", "quadrupole_coupling_size_MHz": 12.1, "highest_NQR_line_MHz": 3.48}, "Cr1": {"Vzz_1e21_V_per_m2": 1.05, "asymmetry": 0.89, "isotope": "53Cr", "quadrupole_coupling_size_MHz": 3.81, "highest_NQR_line_MHz": 2.14}, "Cr2": {"Vzz_1e21_V_per_m2": -1.16, "asymmetry": 0.52, "isotope": "53Cr", "quadrupole_coupling_size_MHz": 4.22, "highest_NQR_line_MHz": 2.2}, "Se1": {"Vzz_1e21_V_per_m2": -34.1, "asymmetry": 0.19}, "Se2": {"Vzz_1e21_V_per_m2": -33.1, "asymmetry": 0.05}, "Se3": {"Vzz_1e21_V_per_m2": -37.0, "asymmetry": 0.1}, "Se4": {"Vzz_1e21_V_per_m2": -34.6, "asymmetry": 0.21}, "O1": {"Vzz_1e21_V_per_m2": 14.2, "asymmetry": 0.27, "isotope": "17O", "quadrupole_coupling_size_MHz": 8.76, "highest_NQR_line_MHz": 2.59}, "O2": {"Vzz_1e21_V_per_m2": 13.8, "asymmetry": 0.31, "isotope": "17O", "quadrupole_coupling_size_MHz": 8.57, "highest_NQR_line_MHz": 2.52}, "O3": {"Vzz_1e21_V_per_m2": 13.5, "asymmetry": 0.68, "isotope": "17O", "quadrupole_coupling_size_MHz": 8.36, "highest_NQR_line_MHz": 2.33}, "O4": {"Vzz_1e21_V_per_m2": 12.8, "asymmetry": 0.39, "isotope": "17O", "quadrupole_coupling_size_MHz": 7.9, "highest_NQR_line_MHz": 2.3}, "O5": {"Vzz_1e21_V_per_m2": 13.9, "asymmetry": 0.4, "isotope": "17O", "quadrupole_coupling_size_MHz": 8.6, "highest_NQR_line_MHz": 2.51}, "O6": {"Vzz_1e21_V_per_m2": 14.0, "asymmetry": 0.2, "isotope": "17O", "quadrupole_coupling_size_MHz": 8.68, "highest_NQR_line_MHz": 2.58}, "O7": {"Vzz_1e21_V_per_m2": 13.7, "asymmetry": 0.3, "isotope": "17O", "quadrupole_coupling_size_MHz": 8.49, "highest_NQR_line_MHz": 2.5}, "O8": {"Vzz_1e21_V_per_m2": 14.4, "asymmetry": 0.2, "isotope": "17O", "quadrupole_coupling_size_MHz": 8.93, "highest_NQR_line_MHz": 2.66}, "O9": {"Vzz_1e21_V_per_m2": 14.2, "asymmetry": 0.23, "isotope": "17O", "quadrupole_coupling_size_MHz": 8.8, "highest_NQR_line_MHz": 2.61}, "O10": {"Vzz_1e21_V_per_m2": 12.9, "asymmetry": 0.66, "isotope": "17O", "quadrupole_coupling_size_MHz": 8.0, "highest_NQR_line_MHz": 2.24}, "O11": {"Vzz_1e21_V_per_m2": 13.3, "asymmetry": 0.6, "isotope": "17O", "quadrupole_coupling_size_MHz": 8.26, "highest_NQR_line_MHz": 2.34}, "O12": {"Vzz_1e21_V_per_m2": 13.2, "asymmetry": 0.56, "isotope": "17O", "quadrupole_coupling_size_MHz": 8.19, "highest_NQR_line_MHz": 2.33}}}, "ground_state": {"method": "r²SCAN+U", "program": "dft", "energy_above_hull_meV_per_atom": 0, "magnetic_order": "ferromagnetic", "kind_of_order_is_decided_in_this_method": false}, "notes_on_the_results": {"notes": ["Where the asymmetry is near 1, Vzz's sign and axis say little.", "The remaining notes are on the crystal's structure and ground state.", "The magnetic order is undecided, since the lowest states are too close to rank with confidence.", "The gap depends on the order: in r²SCAN+U and on the same k-points, another state, with opposed spins and no net moment, has a gap that is 0.23 eV wider."]}, "run_times": {"this_property": ["r²SCAN+U single point with electric field gradients (38 atoms, 96 k-points, spin-polarised): 1.8 min on 16 vCPUs (AMD EPYC)."]}}